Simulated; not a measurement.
{"formula": "SrTb2Se4", "space_group": "Pnma", "property": "electric field gradients and quadrupole couplings", "method": {"name": "r²SCAN+rVV10", "program": "our DFT code", "known_error": "In our tests on 74 crystals, 83 quadrupole couplings of various elements lay typically 10% from the measured ones, and within 25% four times in five, though small ones can be far off."}, "notes": ["The gradients are for atoms at rest. Vzz is the tensor's principal value of largest size. A coupling is the size of eQVzz/h, for the isotope's tabulated quadrupole moment Q (Stone, IAEA, INDC(NDS)-0833, 2021). A site's number counts its element's sites in the structure's order.", "Any hyperfine field from the 4f moments of Tb is left out.", "The remaining notes are on the crystal's structure and ground state.", "Tb is calculated as trivalent, with its 4f electrons held in the core, so their moment and levels are left out. Its PAW file is pslibrary's, regenerated with an added f projector that was set by agreement with VASP.", "The gap in r²SCAN+rVV10 is typically 20 to 30% too narrow, by our tests."], "caution": "Some of these results are doubtful; see the notes after them.", "structure": {"cell": {"a": 12.512, "b": 4.137, "c": 14.929}, "sites": [["Sr", "4c", 0.2418, 0.25, 0.1642], ["Tb", "4c", 0.0665, 0.25, 0.3901], ["Tb", "4c", 0.0817, 0.25, 0.9012], ["Se", "4c", 0.0887, 0.25, 0.5791], ["Se", "4c", 0.2929, 0.25, 0.8252], ["Se", "4c", 0.368, 0.25, 0.5291], ["Se", "4c", 0.4761, 0.25, 0.2841]], "relaxed_in": "r²SCAN+rVV10", "starting_structure": "a calculated one from the Materials Project"}, "values": {"sites": {"Sr": {"Vzz_1e21_V_per_m2": 0.45, "asymmetry": 0.66, "Vzz_axis": "towards a neighbouring Se", "isotope": "87Sr", "quadrupole_coupling_size_MHz": 3.34, "highest_NQR_line_MHz": 0.537}, "Tb1": {"Vzz_1e21_V_per_m2": null}, "Tb2": {"Vzz_1e21_V_per_m2": null}, "Se1": {"Vzz_1e21_V_per_m2": -4.11, "asymmetry": 0.56}, "Se2": {"Vzz_1e21_V_per_m2": -3.55, "asymmetry": 0.17}, "Se3": {"Vzz_1e21_V_per_m2": -2.29, "asymmetry": 0.02}, "Se4": {"Vzz_1e21_V_per_m2": -4.84, "asymmetry": 0.53}}}, "ground_state": {"method": "r²SCAN+rVV10", "program": "our DFT code", "energy_above_hull_meV_per_atom": 0, "magnetic_order_without_4f_moments": "none"}, "notes_on_the_results": {"notes": ["In 10²¹ V/m², Vzz comes out as −5.65 (asymmetry 0.96) at Tb1 and +1.42 (asymmetry 0.76) at Tb2. That isn't given as a value, since the 4f electrons are frozen as a round shell, which leaves out their own gradient.", "Where the asymmetry is near 1, Vzz's sign and axis say little.", "The remaining notes are on the crystal's structure and ground state.", "Learned potentials relaxed some other structures of this formula and put them higher, and DFT didn't calculate them, so one may still be lower."]}, "run_times": {"this_property": ["Our DFT code, r²SCAN+rVV10 single point with electric field gradients (28 atoms, 60 k-points): 27 s on 16 vCPUs (AMD EPYC)."]}}